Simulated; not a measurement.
{"formula": "Cd3BeSe4", "space_group": "P-43m", "property": "point defect", "of": {"defect": "In on Cd's site"}, "method": {"name": "DD-RSH-CAM supercell at one k-point, with the atoms held where r²SCAN+rVV10 left them after a search in PBEsol, and corrected for its size", "program": "VASP 6.6.1, with our DFT code for the band gap and the permittivities, and pydefect 0.10.1 for the correction", "known_error": "Seventeen donors' levels were 0.19 eV from measured ones on average, but the six deeper than 0.1 eV were 0.4 off and the worst 1.7."}, "notes": ["Charges from +1 to −1 were calculated, in a supercell of 48 atoms whose images lie 10.1 Å apart. There, at one mean-value k-point, away from Γ, VASP relaxed twelve defect structures with PBEsol, and then, with r²SCAN+rVV10, the best at each charge that the defect held. A relaxation stops, often at its first step in the second functional, once it is predicted to gain under 4 meV more in the first or 8 meV in the second, and that gain is counted. One that runs out of steps may have up to 50 meV left. The size correction (after Kumagai and Oba) uses a static permittivity of 9.6.", "Only the nearest neighbours are listed, so longer bonds may be left out.", "A shallow level's depth isn't the hybrid's own, since the model takes its mass and permittivity from the study in r²SCAN.", "The remaining notes are on the crystal's structure and ground state.", "The gap in r²SCAN+rVV10 is typically 20 to 30% too narrow, by our tests."], "structure": {"cell": {"a": 5.855}, "sites": [["Cd", "3c", 0, 0.5, 0.5], ["Be", "1a", 0, 0, 0], ["Se", "4e", 0.2238, 0.2238, 0.2238]], "relaxed_in": "r²SCAN+rVV10", "starting_structure": "a calculated one from the Alexandria database"}, "values": {"host_band_gap_eV": 2.6, "stable_charges": [1, 0], "transition_levels": [{"charges": "+1/0", "above_valence_band_eV": 2.58, "below_conduction_band_eV": 0.02, "kind": "shallow donor"}]}, "ground_state": {"method": "r²SCAN+rVV10", "program": "our DFT code", "energy_above_hull_meV_per_atom": 37, "magnetic_order": "none"}, "notes_on_the_results": {"notes": ["VASP then ran DD-RSH-CAM on three of the defect's structures and on the perfect cell, with the atoms held. Those are the states that were stable in r²SCAN or might become so, and the hybrid hasn't tested any other charge. The valence-band top is the perfect cell's highest level, moved by r²SCAN's step from its k-point to the true top, and the gap of 2.6 eV is DD-RSH-CAM's by our DFT code. DD-RSH-CAM's share of exact exchange falls from 100% at short range to 16% at long range, which is the inverse of the crystal's electronic permittivity, and is half way between at 0.4 Å.", "As the Fermi level rises through the gap, the defect's charge goes from +1 to 0. (+1/0) is shallow: no deeper state of its electron was found, and a hydrogen-like model with a calculated band mass of 0.15 free-electron masses binds it by roughly 0.022 eV. No negative state was found to be stable in the gap (though the crossing (+1/−1) lies only 0.20 eV inside the conduction band).", "Counting from the valence-band top, the study from r²SCAN+rVV10's energies, in HSE06's gap of 2.1 eV, has (+1/0) shallow, about 0.022 eV from the conduction-band bottom by a hydrogen-like model.", "At a charge of +1, it has 4 Se at 2.58 Å, where Cd had 4 Se at 2.64 Å."]}, "run_times": {"this_property": ["Our DFT code, r²SCAN DFPT permittivity and Born charges with their ground state (8 atoms, 5×5×5 k-mesh, further k-points of its own for the field's response): 50 s on 4 vCPUs (Intel Xeon 6975P-C).", "Our DFT code, RPA@r²SCAN dielectric matrix at one q-point with its ground state (8 atoms, 4 k-points, 837 empty bands, 150 eV screening cutoff): 11 s on 16 vCPUs (AMD EPYC).", "Our DFT code, DD-RSH-CAM single point (8 atoms, 54 k-points): 17 s on 16 vCPUs (AMD EPYC).", "Our DFT code, DD-RSH-CAM's screened stand-in single point with band energies (8 atoms, 54 k-points, bands at 1 k-point): 24 s on 16 vCPUs (AMD EPYC).", "Our DFT code, r²SCAN single point, 2 runs (8 atoms): 6 s (54 k-points) and 11 s (256 k-points) on 4 vCPUs (AMD EPYC).", "Our DFT code, r²SCAN single point with band energies, 2 runs (8 atoms, 54 k-points): 7 s (bands at 6 k-points) and 8 s (bands at 19 k-points) on 4 vCPUs (AMD EPYC).", "Our DFT code, HSE06 single point with band energies (8 atoms, 54 k-points, bands at 1 k-point): 24 s on 16 vCPUs (AMD EPYC).", "Our DFT code, r²SCAN single point with band energies (8 atoms, 5×5×5 k-mesh, bands at 4 k-points): 7 s on 4 vCPUs (AMD EPYC).", "Our DFT code, r²SCAN DFPT Γ-point phonons, permittivity and Born charges with their ground state (8 atoms, 5×5×5 k-mesh, further k-points of its own for the field's response): 39 s on 16 vCPUs (AMD EPYC).", "pydefect, finite-size charge corrections, 17 runs: 2 to 4 s each on 4 vCPUs (AMD EPYC), summing to 44 s.", "Its runs, timed or not, include those on the perfect crystal, and the semilocal search for the defect's structures."]}}